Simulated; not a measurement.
{"formula": "CeZnPN", "space_group": "R-3m", "property": "band gap under pressure", "method": {"name": "r²SCAN, from cells of slightly less and more volume with the shape and atoms relaxed, at 0 K", "program": "dft", "known_error": "In our tests of r²SCAN on nine mostly stiff crystals without moments, the gap's dE/d ln V was on average 1.0 eV from the measured one and its dE/dP 7 meV per GPa, though a soft crystal's error per GPa can be many times that."}, "structure": {"cell": {"a": 3.938, "c": 30.756}, "sites": [["Ce", "6c", 0, 0, 0.1209], ["Zn", "6c", 0, 0, 0.3033], ["P", "6c", 0, 0, 0.386], ["N", "6c", 0, 0, 0.1948]], "relaxed_in": "r²SCAN", "starting_structure": "a calculated one, made by putting other elements into a structure from the Materials Project or the Crystallography Open Database and relaxing it with the learned potential PET-OMat"}, "values": {"gap_slope_with_pressure_meV_per_GPa": 23.2, "gap_slope_with_log_volume_eV": -2.42, "least_direct_gap_slope_with_log_volume_eV": -2.72, "hydrostatic_bulk_modulus_GPa": 104}, "ground_state": {"method": "r²SCAN", "program": "dft", "energy_above_hull_meV_per_atom": 0, "band_gap_eV": 0.61, "magnetic_order": "none"}, "notes_on_the_results": {"notes": ["With 2% less and more volume (steps of 0.02 in ln V), and the shape and atoms relaxed, the pressure changes by +2.20 and −1.98 GPa, which is a bulk modulus of 104 GPa. Each 1% of volume changes a by 0.30% and c by 0.40%.", "The r²SCAN gap changes by +48 meV when squeezed and by −49 meV when stretched, so dE/d ln V is −2.42 eV and dE/dP is 23.2 meV per GPa.", "The least direct gap changes by +54 meV when squeezed and by −55 meV when stretched, so its dE/d ln V is −2.72 eV and its dE/dP is 26.1 meV per GPa.", "The remaining notes are on the crystal's structure and ground state.", "At its size, the gap in r²SCAN is typically 20 to 40% too narrow, by our tests, and can be under half the real one."]}, "run_times": {"this_property": ["r²SCAN relaxation in a fixed cell, 5 runs (8 atoms, 392 k-points): from 6 s (4 steps) to 19 s (5 steps) on 16 vCPUs, summing to 65 s.", "r²SCAN single point with band energies, 3 runs (8 atoms, 169 k-points, bands at 39 k-points): 16 to 17 s each on 4 vCPUs (Intel Xeon), summing to 50 s.", "Together these used 21 vCPU-minutes."]}}